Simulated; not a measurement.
{"formula": "Y12Cu5Sn", "space_group": "Immm", "property": "orbital make-up of the electronic states", "method": {"name": "r²SCAN, with Löwdin's projections of the states", "program": "our DFT code", "known_error": "In our tests on 61 crystals, our DFT code and VASP agreed within 0.05 eV on a centre and 1 point on a share nine times in ten, but another choice of orbitals often changes a share by 10 to 60% of itself, and typically moves a centre by 0.1 eV, or by 0.3 for an early metal's d and 0.7 for a metal's p."}, "notes": ["Our DFT code projects the states on free atoms' orbitals, made orthogonal by Löwdin's method, and our own script averages over energy, so counts and shares are approximate.", "A shell's centre is the mean energy of the middle 80% of its filled states, over all its element's atoms, and its marks are the means around their 10% and 90% points. Its count includes its share of the bonds, so a formally empty shell has one too.", "Energies are from the Fermi level, and states are counted down to −12 eV, or −17 for Y 4d, Sn 5s and Sn 5p. A shell may have gaps between its marks, so its centre is a mean and needn't be a level. Weight in a distant band can pull a mark far out, and the centre too.", "Densities of states are of both spins, and are converged to about 5%, except beside narrow peaks and in dips. Those at the Fermi level are averaged over about 0.1 eV, so beside a steep edge they take in its tail.", "The rest of the states lies in shells that aren't named, such as most elements' outer s, or in no orbital, as between the atoms. Most metals' empty p shells aren't projected on, so their neighbours' counts and shares take in part of that weight.", "The d shell of Y is wide enough to take in part of the neighbours' states, so its weight in the filled states and at the Fermi level can be too high.", "These states are calculated without spin–orbit coupling, which would split Sn 5p."], "caution": "The crystal's structure or ground state is in some doubt; see the notes after the results.", "values": {"filled_shells": {"Y 4d": {"electrons_per_atom": 2.1, "centre_eV": -1.44, "lower_mark_eV": -3.7, "upper_mark_eV": -0.3}, "Cu 3d": {"electrons_per_atom": 9.7, "centre_eV": -3.43, "lower_mark_eV": -3.9, "upper_mark_eV": -2.9}, "Sn 5s": {"electrons_per_atom": 1.4, "centre_eV": -7.65, "lower_mark_eV": -7.7, "upper_mark_eV": -5.8}, "Sn 5p": {"electrons_per_atom": 3.4, "centre_eV": -2.25, "lower_mark_eV": -3.5, "upper_mark_eV": -0.9}}, "states_at_the_fermi_level_per_eV_per_atom": 0.72, "mean_states_per_eV_per_atom_in_ranges_from_the_fermi_level": {"−1.5 to 0 eV": 0.8, "−0.3 to 0 eV": 0.75, "0 to 0.3 eV": 0.85, "0 to 1.5 eV": 1.12}, "shares_at_the_fermi_level_percent": {"Y 4d": 75, "Cu 3d": 3, "Sn 5p": 1, "the rest": 20}, "states_at_the_fermi_level_per_eV_per_atom_of_its_element": {"Y 4d": 0.81, "Cu 3d": 0.087, "Sn 5s": 0.027, "Sn 5p": 0.18}}, "structure": {"cell": {"a": 9.491, "b": 9.719, "c": 10.139}, "sites": [["Y", "8l", 0, 0.1928, 0.2211], ["Y", "8m", 0.3039, 0, 0.3211], ["Y", "8n", 0.2857, 0.1801, 0], ["Cu", "2a", 0, 0, 0], ["Cu", "4g", 0, 0.3623, 0], ["Cu", "4j", 0.5, 0, 0.1206], ["Sn", "2c", 0.5, 0.5, 0]], "relaxed_in": "r²SCAN", "starting_structure": "a calculated one from the Alexandria database"}, "ground_state": {"method": "r²SCAN", "program": "our DFT code", "energy_above_hull_meV_per_atom": 17, "magnetic_order": "ferromagnetic", "kind_of_order_is_decided_in_this_method": false}, "notes_on_the_results": {"notes": ["Within 1.5 eV of the Fermi level the density of states, per eV and atom and averaged over about 0.1 eV, is highest (1.51) at +0.85 eV. Within 1.5 eV of the Fermi level it is lowest (0.55) at the lower end of that range.", "The remaining notes are on the crystal's structure and ground state.", "DFT often gives a metal weak moments that the real one lacks, so this one's may not be real."]}, "run_times": {"this_property": ["Our DFT code, r²SCAN single point with density of states (18 atoms, 6×6×6 k-mesh, 10×10×10 k-mesh for the density of states, spin-polarised): 4.3 min on 16 vCPUs (AMD EPYC)."]}}